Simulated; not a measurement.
{"series": "Hf on the Al site of amorphous Al₂O₃ in a stack of amorphous HfO₂ on amorphous Al₂O₃, by its depth at interface 1, amorphous HfO₂ under amorphous Al₂O₃", "what_changes": "its depth, and with it the local bonds and strain, and the potential of any built-in field, which in a glass is an accident of this small cell", "about": "These values are gathered from the members' own records, and the series may have further members that aren't given here. A pair of members is compared in the methods that have both. The methods disagree on it if two put it in opposite orders, each by more than any stated margin, and it's otherwise too close to tell if one is within that margin. Signs are counted likewise. A percentage is null where the mean size is within the margin. Agreement between methods doesn't show that they're right.", "quantities": [{"quantity": "the level +1/0, in eV over the valence edge of amorphous HfO₂", "methods_and_checks": ["Plane-wave PAW DFT, with waves that fade out about a cutoff of 510 eV and end at 561, the one k-point (¼, ¼, ¼) and 0.01 eV of Gaussian smearing. The meta-GGA r²SCAN and the screened hybrid HSE06 each relaxed all the atoms, at a fixed lattice. Each cell is a periodic stack of 200 to 350 atoms or so, and a charge's images are corrected for in a model of layered dielectrics. Each charge has the lowest form that a search found near that site with the charge kept at the defect. Where a level lies outside the stack's gap, one of its charges is only metastable, and may lie several eV over a form that gives its carrier to the bands. A layer's band edges are calculated apart, in the same functional on a k-mesh, and lined up by the potential at its inner atoms. They are the bulk material's, and lack a thin layer's confinement, though a monolayer's are those of the lone sheet. A crystal's have r²SCAN's shift from spin–orbit coupling, which nothing else has, and a glass's lie in the tails of its bands. Against 10 measured levels of dangling bonds at Si and SiC under SiO₂, HSE06 was 0.58 eV off on average (28% of the gap). That failed our check, as it did no better between like cases than predicting no change. On Si its +1/0 levels were on average 0.31 eV too low (28%), and its 0/−1 levels 0.13 eV too high (12%). On SiC those of a C adatom over a second-layer C, which may not be the measured centre, were 2.01 eV too high (62%). Against 46 measured levels of main-group defects in bulk crystals, placed in the middle of such stacks' channels, HSE06 gave a value for 43, and was 0.13 eV off on average (7% of the gap). That missed our marks, but beat predicting no change between like cases. Against 24 measured levels of transition metals placed likewise, HSE06 was 0.18 eV off on average (13% of the gap). That passed our check. Against 9 measured levels in insulators, which are less surely assigned, HSE06 gave a value for 7, and was 0.54 eV off on average (8% of the insulator's calculated gap), mostly too low. That missed our marks, but beat predicting no change between like cases. Against 36 measured valence offsets at insulators, HSE06 was 0.73 eV off on average (36% of their size), mostly too low. That missed our marks, but beat predicting no change between like cases. HSE06's isotropic hyperfine couplings were a median of 22% from 9 measured ones. That missed our marks, but beat predicting no change between like cases."], "members": [{"member": "0.4 Å into the amorphous Al₂O₃ from interface 1, amorphous HfO₂ under amorphous Al₂O₃ (at Al156, which was bonded to five O)", "note": "In HSE06's charge +1, 0 and −1 the atoms that have moved or rebonded reach nearly or right across the cell, so that form may need its own periodic images. A cell of twice the area gave no check of it.", "HSE06": 4.45, "HISS": 5.04, "TASK": 4.04, "r²SCAN": 3.64}, {"member": "1.1 Å into the amorphous Al₂O₃ from interface 1, amorphous HfO₂ under amorphous Al₂O₃ (at Al134, which was bonded to five O)", "note": "In HSE06 these two charges are never the lowest together. A cell of twice the area moves HSE06's energy of charge −1 by +0.42 eV, so the values aren't converged to better than that. In a cell of twice the area, charge −1 relaxed to other bonds, which is part of its change there.", "HSE06": 5.19, "HISS": 5.81, "TASK": 5.02, "r²SCAN": 4.39}, {"member": "2.1 Å into the amorphous Al₂O₃ from interface 1, amorphous HfO₂ under amorphous Al₂O₃ (at Al124, which was bonded to five O)", "HSE06": 5.4, "HISS": 6.06, "TASK": 5.17}], "agreement": {"margin": 0.05, "HISS against HSE06": {"on_each_member's_sign": {"agree": 3, "disagree": 0}, "on_each_pair's_order": {"agree": 3, "disagree": 0}, "mean_difference": 0.623, "mean_absolute_difference_as_percent_of_the_mean_size": 12.4, "mean_absolute_difference_in_changes_between_members_as_percent_of_their_mean_size": 7.4}, "TASK against HSE06": {"on_each_member's_sign": {"agree": 3, "disagree": 0}, "on_each_pair's_order": {"agree": 3, "disagree": 0}, "mean_difference": -0.27, "mean_absolute_difference_as_percent_of_the_mean_size": 5.4, "mean_absolute_difference_in_changes_between_members_as_percent_of_their_mean_size": 25.3}, "r²SCAN against HSE06": {"on_each_member's_sign": {"agree": 2, "disagree": 0}, "on_each_pair's_order": {"agree": 1, "disagree": 0}, "mean_difference": -0.805, "mean_absolute_difference_as_percent_of_the_mean_size": 16.7, "mean_absolute_difference_in_changes_between_members_as_percent_of_their_mean_size": 1.4}}}, {"quantity": "the level 0/−1, in eV over the valence edge of amorphous HfO₂", "methods_and_checks": ["Plane-wave PAW DFT, with waves that fade out about a cutoff of 510 eV and end at 561, the one k-point (¼, ¼, ¼) and 0.01 eV of Gaussian smearing. The meta-GGA r²SCAN and the screened hybrid HSE06 each relaxed all the atoms, at a fixed lattice. Each cell is a periodic stack of 200 to 350 atoms or so, and a charge's images are corrected for in a model of layered dielectrics. Each charge has the lowest form that a search found near that site with the charge kept at the defect. Where a level lies outside the stack's gap, one of its charges is only metastable, and may lie several eV over a form that gives its carrier to the bands. A layer's band edges are calculated apart, in the same functional on a k-mesh, and lined up by the potential at its inner atoms. They are the bulk material's, and lack a thin layer's confinement, though a monolayer's are those of the lone sheet. A crystal's have r²SCAN's shift from spin–orbit coupling, which nothing else has, and a glass's lie in the tails of its bands. Against 10 measured levels of dangling bonds at Si and SiC under SiO₂, HSE06 was 0.58 eV off on average (28% of the gap). That failed our check, as it did no better between like cases than predicting no change. On Si its +1/0 levels were on average 0.31 eV too low (28%), and its 0/−1 levels 0.13 eV too high (12%). On SiC those of a C adatom over a second-layer C, which may not be the measured centre, were 2.01 eV too high (62%). Against 46 measured levels of main-group defects in bulk crystals, placed in the middle of such stacks' channels, HSE06 gave a value for 43, and was 0.13 eV off on average (7% of the gap). That missed our marks, but beat predicting no change between like cases. Against 24 measured levels of transition metals placed likewise, HSE06 was 0.18 eV off on average (13% of the gap). That passed our check. Against 9 measured levels in insulators, which are less surely assigned, HSE06 gave a value for 7, and was 0.54 eV off on average (8% of the insulator's calculated gap), mostly too low. That missed our marks, but beat predicting no change between like cases. Against 36 measured valence offsets at insulators, HSE06 was 0.73 eV off on average (36% of their size), mostly too low. That missed our marks, but beat predicting no change between like cases. HSE06's isotropic hyperfine couplings were a median of 22% from 9 measured ones. That missed our marks, but beat predicting no change between like cases."], "members": [{"member": "0.4 Å into the amorphous Al₂O₃ from interface 1, amorphous HfO₂ under amorphous Al₂O₃ (at Al156, which was bonded to five O)", "note": "In HSE06's charge +1, 0 and −1 the atoms that have moved or rebonded reach nearly or right across the cell, so that form may need its own periodic images. A cell of twice the area gave no check of it.", "HSE06": 4.51, "HISS": 5.15, "TASK": 4.26, "r²SCAN": 3.75}, {"member": "1.1 Å into the amorphous Al₂O₃ from interface 1, amorphous HfO₂ under amorphous Al₂O₃ (at Al134, which was bonded to five O)", "note": "In HSE06 these two charges are never the lowest together. A cell of twice the area moves HSE06's energy of charge −1 by +0.42 eV, so the values aren't converged to better than that. In a cell of twice the area, charge −1 relaxed to other bonds, which is part of its change there.", "HSE06": 4.54, "HISS": 5.24, "TASK": 3.92, "r²SCAN": 3.8}], "agreement": {"margin": 0.05, "HISS against HSE06": {"on_each_member's_sign": {"agree": 2, "disagree": 0}, "on_each_pair's_order": {"agree": 0, "disagree": 0, "too_close_to_tell": 1}, "mean_difference": 0.67, "mean_absolute_difference_as_percent_of_the_mean_size": 14.8, "mean_absolute_difference_in_changes_between_members_as_percent_of_their_mean_size": null}, "TASK against HSE06": {"on_each_member's_sign": {"agree": 2, "disagree": 0}, "on_each_pair's_order": {"agree": 0, "disagree": 0, "too_close_to_tell": 1}, "mean_difference": -0.435, "mean_absolute_difference_as_percent_of_the_mean_size": 9.6, "mean_absolute_difference_in_changes_between_members_as_percent_of_their_mean_size": null}, "r²SCAN against HSE06": {"on_each_member's_sign": {"agree": 2, "disagree": 0}, "on_each_pair's_order": {"agree": 0, "disagree": 0, "too_close_to_tell": 1}, "mean_difference": -0.75, "mean_absolute_difference_as_percent_of_the_mean_size": 16.6, "mean_absolute_difference_in_changes_between_members_as_percent_of_their_mean_size": null}}}, {"quantity": "the formation energy of charge +1, in eV, with atoms exchanged with their elements and the Fermi level at the valence edge of amorphous HfO₂", "methods_and_checks": ["Plane-wave PAW DFT, with waves that fade out about a cutoff of 510 eV and end at 561, the one k-point (¼, ¼, ¼) and 0.01 eV of Gaussian smearing. The meta-GGA r²SCAN and the screened hybrid HSE06 each relaxed all the atoms, at a fixed lattice. Each cell is a periodic stack of 200 to 350 atoms or so, and a charge's images are corrected for in a model of layered dielectrics. Each charge has the lowest form that a search found near that site with the charge kept at the defect. Where a level lies outside the stack's gap, one of its charges is only metastable, and may lie several eV over a form that gives its carrier to the bands. A layer's band edges are calculated apart, in the same functional on a k-mesh, and lined up by the potential at its inner atoms. They are the bulk material's, and lack a thin layer's confinement, though a monolayer's are those of the lone sheet. A crystal's have r²SCAN's shift from spin–orbit coupling, which nothing else has, and a glass's lie in the tails of its bands. Against 10 measured levels of dangling bonds at Si and SiC under SiO₂, HSE06 was 0.58 eV off on average (28% of the gap). That failed our check, as it did no better between like cases than predicting no change. On Si its +1/0 levels were on average 0.31 eV too low (28%), and its 0/−1 levels 0.13 eV too high (12%). On SiC those of a C adatom over a second-layer C, which may not be the measured centre, were 2.01 eV too high (62%). Against 46 measured levels of main-group defects in bulk crystals, placed in the middle of such stacks' channels, HSE06 gave a value for 43, and was 0.13 eV off on average (7% of the gap). That missed our marks, but beat predicting no change between like cases. Against 24 measured levels of transition metals placed likewise, HSE06 was 0.18 eV off on average (13% of the gap). That passed our check. Against 9 measured levels in insulators, which are less surely assigned, HSE06 gave a value for 7, and was 0.54 eV off on average (8% of the insulator's calculated gap), mostly too low. That missed our marks, but beat predicting no change between like cases. Against 36 measured valence offsets at insulators, HSE06 was 0.73 eV off on average (36% of their size), mostly too low. That missed our marks, but beat predicting no change between like cases. HSE06's isotropic hyperfine couplings were a median of 22% from 9 measured ones. That missed our marks, but beat predicting no change between like cases."], "members": [{"member": "0.4 Å into the amorphous Al₂O₃ from interface 1, amorphous HfO₂ under amorphous Al₂O₃ (at Al156, which was bonded to five O)", "note": "In HSE06's charge +1, 0 and −1 the atoms that have moved or rebonded reach nearly or right across the cell, so that form may need its own periodic images. A cell of twice the area gave no check of it.", "HSE06": -3.26, "HISS": -3.82, "r²SCAN": -2.56}, {"member": "1.1 Å into the amorphous Al₂O₃ from interface 1, amorphous HfO₂ under amorphous Al₂O₃ (at Al134, which was bonded to five O)", "note": "A cell of twice the area moves HSE06's energy of charge −1 by +0.42 eV, so the values aren't converged to better than that. In a cell of twice the area, charge −1 relaxed to other bonds, which is part of its change there.", "HSE06": -4.43, "HISS": -5.11, "r²SCAN": -3.66}, {"member": "2.1 Å into the amorphous Al₂O₃ from interface 1, amorphous HfO₂ under amorphous Al₂O₃ (at Al124, which was bonded to five O)", "HSE06": -4.43, "HISS": -5.06, "r²SCAN": -3.66}, {"member": "5.1 Å into the amorphous Al₂O₃ from interface 1, amorphous HfO₂ under amorphous Al₂O₃ (at Al146, which was bonded to five O)", "HSE06": -4.57, "HISS": -5.25, "r²SCAN": -3.62}], "agreement": {"margin": 0.05, "all methods": {"on_each_member's_sign": {"agree": 4, "disagree": 0}, "on_each_pair's_order": {"agree": 3, "disagree": 0, "too_close_to_tell": 3}}, "HISS against HSE06": {"on_each_member's_sign": {"agree": 4, "disagree": 0}, "on_each_pair's_order": {"agree": 5, "disagree": 0, "too_close_to_tell": 1}, "mean_difference": -0.638, "mean_absolute_difference_as_percent_of_the_mean_size": 15.3, "mean_absolute_difference_in_changes_between_members_as_percent_of_their_mean_size": 10.4}, "r²SCAN against HSE06": {"on_each_member's_sign": {"agree": 4, "disagree": 0}, "on_each_pair's_order": {"agree": 3, "disagree": 0, "too_close_to_tell": 3}, "mean_difference": 0.797, "mean_absolute_difference_as_percent_of_the_mean_size": 19.1, "mean_absolute_difference_in_changes_between_members_as_percent_of_their_mean_size": 19.1}}}, {"quantity": "the formation energy of charge 0, in eV, with atoms exchanged with their elements", "methods_and_checks": ["Plane-wave PAW DFT, with waves that fade out about a cutoff of 510 eV and end at 561, the one k-point (¼, ¼, ¼) and 0.01 eV of Gaussian smearing. The meta-GGA r²SCAN and the screened hybrid HSE06 each relaxed all the atoms, at a fixed lattice. Each cell is a periodic stack of 200 to 350 atoms or so, and a charge's images are corrected for in a model of layered dielectrics. Each charge has the lowest form that a search found near that site with the charge kept at the defect. Where a level lies outside the stack's gap, one of its charges is only metastable, and may lie several eV over a form that gives its carrier to the bands. A layer's band edges are calculated apart, in the same functional on a k-mesh, and lined up by the potential at its inner atoms. They are the bulk material's, and lack a thin layer's confinement, though a monolayer's are those of the lone sheet. A crystal's have r²SCAN's shift from spin–orbit coupling, which nothing else has, and a glass's lie in the tails of its bands. Against 10 measured levels of dangling bonds at Si and SiC under SiO₂, HSE06 was 0.58 eV off on average (28% of the gap). That failed our check, as it did no better between like cases than predicting no change. On Si its +1/0 levels were on average 0.31 eV too low (28%), and its 0/−1 levels 0.13 eV too high (12%). On SiC those of a C adatom over a second-layer C, which may not be the measured centre, were 2.01 eV too high (62%). Against 46 measured levels of main-group defects in bulk crystals, placed in the middle of such stacks' channels, HSE06 gave a value for 43, and was 0.13 eV off on average (7% of the gap). That missed our marks, but beat predicting no change between like cases. Against 24 measured levels of transition metals placed likewise, HSE06 was 0.18 eV off on average (13% of the gap). That passed our check. Against 9 measured levels in insulators, which are less surely assigned, HSE06 gave a value for 7, and was 0.54 eV off on average (8% of the insulator's calculated gap), mostly too low. That missed our marks, but beat predicting no change between like cases. Against 36 measured valence offsets at insulators, HSE06 was 0.73 eV off on average (36% of their size), mostly too low. That missed our marks, but beat predicting no change between like cases. HSE06's isotropic hyperfine couplings were a median of 22% from 9 measured ones. That missed our marks, but beat predicting no change between like cases."], "members": [{"member": "0.4 Å into the amorphous Al₂O₃ from interface 1, amorphous HfO₂ under amorphous Al₂O₃ (at Al156, which was bonded to five O)", "note": "In HSE06's charge +1, 0 and −1 the atoms that have moved or rebonded reach nearly or right across the cell, so that form may need its own periodic images. A cell of twice the area gave no check of it.", "HSE06": 1.2, "HISS": 1.22, "r²SCAN": 1.08}, {"member": "1.1 Å into the amorphous Al₂O₃ from interface 1, amorphous HfO₂ under amorphous Al₂O₃ (at Al134, which was bonded to five O)", "note": "A cell of twice the area moves HSE06's energy of charge −1 by +0.42 eV, so the values aren't converged to better than that. In a cell of twice the area, charge −1 relaxed to other bonds, which is part of its change there.", "HSE06": 0.76, "HISS": 0.7, "r²SCAN": 0.73}, {"member": "2.1 Å into the amorphous Al₂O₃ from interface 1, amorphous HfO₂ under amorphous Al₂O₃ (at Al124, which was bonded to five O)", "HSE06": 0.97, "HISS": 1.0}], "agreement": {"margin": 0.05, "all methods": {"on_each_member's_sign": {"agree": 3, "disagree": 0}, "on_each_pair's_order": {"agree": 3, "disagree": 0}}, "HISS against HSE06": {"on_each_member's_sign": {"agree": 3, "disagree": 0}, "on_each_pair's_order": {"agree": 3, "disagree": 0}, "mean_difference": -0.00333, "mean_absolute_difference_as_percent_of_the_mean_size": 3.8, "mean_absolute_difference_in_changes_between_members_as_percent_of_their_mean_size": 20.5}, "r²SCAN against HSE06": {"on_each_member's_sign": {"agree": 2, "disagree": 0}, "on_each_pair's_order": {"agree": 1, "disagree": 0}, "mean_difference": -0.075, "mean_absolute_difference_as_percent_of_the_mean_size": 7.7, "mean_absolute_difference_in_changes_between_members_as_percent_of_their_mean_size": 20.5}}}, {"quantity": "the formation energy of charge −1, in eV, with atoms exchanged with their elements and the Fermi level at the valence edge of amorphous HfO₂", "methods_and_checks": ["Plane-wave PAW DFT, with waves that fade out about a cutoff of 510 eV and end at 561, the one k-point (¼, ¼, ¼) and 0.01 eV of Gaussian smearing. The meta-GGA r²SCAN and the screened hybrid HSE06 each relaxed all the atoms, at a fixed lattice. Each cell is a periodic stack of 200 to 350 atoms or so, and a charge's images are corrected for in a model of layered dielectrics. Each charge has the lowest form that a search found near that site with the charge kept at the defect. Where a level lies outside the stack's gap, one of its charges is only metastable, and may lie several eV over a form that gives its carrier to the bands. A layer's band edges are calculated apart, in the same functional on a k-mesh, and lined up by the potential at its inner atoms. They are the bulk material's, and lack a thin layer's confinement, though a monolayer's are those of the lone sheet. A crystal's have r²SCAN's shift from spin–orbit coupling, which nothing else has, and a glass's lie in the tails of its bands. Against 10 measured levels of dangling bonds at Si and SiC under SiO₂, HSE06 was 0.58 eV off on average (28% of the gap). That failed our check, as it did no better between like cases than predicting no change. On Si its +1/0 levels were on average 0.31 eV too low (28%), and its 0/−1 levels 0.13 eV too high (12%). On SiC those of a C adatom over a second-layer C, which may not be the measured centre, were 2.01 eV too high (62%). Against 46 measured levels of main-group defects in bulk crystals, placed in the middle of such stacks' channels, HSE06 gave a value for 43, and was 0.13 eV off on average (7% of the gap). That missed our marks, but beat predicting no change between like cases. Against 24 measured levels of transition metals placed likewise, HSE06 was 0.18 eV off on average (13% of the gap). That passed our check. Against 9 measured levels in insulators, which are less surely assigned, HSE06 gave a value for 7, and was 0.54 eV off on average (8% of the insulator's calculated gap), mostly too low. That missed our marks, but beat predicting no change between like cases. Against 36 measured valence offsets at insulators, HSE06 was 0.73 eV off on average (36% of their size), mostly too low. That missed our marks, but beat predicting no change between like cases. HSE06's isotropic hyperfine couplings were a median of 22% from 9 measured ones. That missed our marks, but beat predicting no change between like cases."], "members": [{"member": "0.4 Å into the amorphous Al₂O₃ from interface 1, amorphous HfO₂ under amorphous Al₂O₃ (at Al156, which was bonded to five O)", "note": "In HSE06's charge +1, 0 and −1 the atoms that have moved or rebonded reach nearly or right across the cell, so that form may need its own periodic images. A cell of twice the area gave no check of it.", "HSE06": 5.7, "HISS": 6.37, "r²SCAN": 4.83}, {"member": "1.1 Å into the amorphous Al₂O₃ from interface 1, amorphous HfO₂ under amorphous Al₂O₃ (at Al134, which was bonded to five O)", "note": "A cell of twice the area moves HSE06's energy of charge −1 by +0.42 eV, so the values aren't converged to better than that. In a cell of twice the area, charge −1 relaxed to other bonds, which is part of its change there.", "HSE06": 5.3, "HISS": 5.94, "r²SCAN": 4.52}], "agreement": {"margin": 0.05, "all methods": {"on_each_member's_sign": {"agree": 2, "disagree": 0}, "on_each_pair's_order": {"agree": 1, "disagree": 0}}, "HISS against HSE06": {"on_each_member's_sign": {"agree": 2, "disagree": 0}, "on_each_pair's_order": {"agree": 1, "disagree": 0}, "mean_difference": 0.655, "mean_absolute_difference_as_percent_of_the_mean_size": 11.9, "mean_absolute_difference_in_changes_between_members_as_percent_of_their_mean_size": 7.5}, "r²SCAN against HSE06": {"on_each_member's_sign": {"agree": 2, "disagree": 0}, "on_each_pair's_order": {"agree": 1, "disagree": 0}, "mean_difference": -0.825, "mean_absolute_difference_as_percent_of_the_mean_size": 15.0, "mean_absolute_difference_in_changes_between_members_as_percent_of_their_mean_size": 22.5}}}]}